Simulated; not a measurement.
{"formula": "Rb2(H3PO4)(SeO4)", "space_group": "Pc", "property": "Bader charges", "method": {"name": "r²SCAN, with Bader's analysis of the density", "program": "our DFT code", "known_error": "In our tests on over 100 crystals, our DFT code's and VASP's mean charges of an element differed by 0.01 e in the median, and by about 0.3 e at most, in perchlorates, where our DFT code's match a calculation with all the electrons."}, "notes": ["Sites are numbered by element in the order of the structure's list, and are given only where an element's atoms differ by 0.05 e or more.", "A Bader charge is not an oxidation state: in a salt it's usually smaller, and in an alloy it also counts how the atoms share the space.", "Our own script averages the atoms' charges, and gives any maximum of the density on a bond between two like atoms of a non-metal or metalloid to those atoms.", "The remaining notes are on the crystal's structure and ground state.", "The gap in r²SCAN is typically 20 to 30% too narrow, by our tests."], "caution": "The crystal's structure or ground state is in some doubt; see the notes after the results.", "values": {"mean_charges_e": {"Rb": 0.91, "H": 0.67, "P": 3.87, "Se": 2.95, "O": -1.33}, "charges_of_unlike_sites_e": {"O1": -1.14, "O2": -1.16, "O3": -1.15, "O4": -1.5, "O5": -1.15, "O6": -1.5, "O7": -1.49, "O8": -1.56}, "mean_basin_volumes_Å3": {"Rb": 26.6, "H": 1.3, "P": 2.9, "Se": 8.6, "O": 18.4}}, "structure": {"cell": {"a": 7.478, "b": 7.7, "c": 9.683, "beta": 128.17}, "sites": [["Rb", "2a", 0, 0.0689, 0], ["Rb", "2a", 0.2165, 0.4373, 0.436], ["H", "2a", 0.5089, 0.3417, 0.8344], ["H", "2a", 0.6421, 0.2626, 0.2519], ["H", "2a", 0.7306, 0.2267, 0.6061], ["P", "2a", 0.762, 0.4449, 0.4727], ["Se", "2a", 0.469, 0.0626, 0.9695], ["O", "2a", 0.2641, 0.0791, 0.3829], ["O", "2a", 0.4327, 0.2181, 0.0687], ["O", "2a", 0.4662, 0.1527, 0.8125], ["O", "2a", 0.5202, 0.4756, 0.8333], ["O", "2a", 0.7202, 0.0285, 0.6138], ["O", "2a", 0.7846, 0.2935, 0.3761], ["O", "2a", 0.7589, 0.3571, 0.618], ["O", "2a", 0.9509, 0.4282, 0.0537]], "relaxed_in": "r²SCAN", "starting_structure": "a calculated one from the Materials Project"}, "ground_state": {"method": "r²SCAN", "program": "our DFT code", "energy_above_hull_meV_per_atom": 0, "magnetic_order": "none"}, "notes_on_the_results": {"notes": ["The remaining notes are on the crystal's structure and ground state.", "Learned potentials relaxed some other structures of this formula and put them higher, and DFT didn't calculate them, so one may still be lower."]}, "run_times": {"this_property": ["Our DFT code, r²SCAN single point with Bader charges (30 atoms, 90 k-points): 45 s on 16 vCPUs (AMD EPYC)."]}}